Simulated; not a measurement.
{"formula": "Cs2W(O2)4", "space_group": "P2_1/c", "property": "effective masses", "method": {"name": "r²SCAN without spin–orbit coupling or phonons, as the bare bands' conductivity masses, averaged over each edge's carriers at 300 K", "program": "The DFT code and BoltzTraP2 26.3.1"}, "notes": ["A carrier's mass is the harmonic mean over directions.", "The distance to the next band is the least at one k-point, among the states within 0.1 eV of the edge.", "A density-of-states mass gives the effective density of states at 300 K, and can lie under the conductivity mass where a band isn't parabolic.", "Values are capped at 50 mₑ. A heavier mass is only rough, and the interpolation's noise can make it far too light.", "Coordinates of k are in the reciprocal axes of the conventional cell.", "The remaining notes are on the crystal's structure and ground state.", "The gap in r²SCAN is typically 20 to 30% too narrow, by our tests."], "caution": "Some of these results are doubtful; see the notes after them.", "structure": {"cell": {"a": 7.147, "b": 8.995, "c": 13.963, "beta": 116.85}, "sites": [["Cs", "4e", 0.0132, 0.0218, 0.2682], ["Cs", "4e", 0.3444, 0.1892, 0.0912], ["W", "4e", 0.3169, 0.7192, 0.0848], ["O", "4e", 0.0867, 0.7023, 0.6116], ["O", "4e", 0.1435, 0.7365, 0.929], ["O", "4e", 0.2067, 0.5182, 0.077], ["O", "4e", 0.2699, 0.6276, 0.4748], ["O", "4e", 0.293, 0.635, 0.6826], ["O", "4e", 0.3619, 0.5572, 0.1877], ["O", "4e", 0.381, 0.2372, 0.847], ["O", "4e", 0.4398, 0.1462, 0.431]], "relaxed_in": "r²SCAN", "starting_structure": "a calculated one from the Materials Cloud three-dimensional crystals database, as copied in the data set Massive Atomic Diversity"}, "values": {"electron_mass_mₑ": 20, "electron_masses_by_direction_mₑ": {"at 3° from a": 12, "along b": 18, "at 3° from the normal to the ab plane": "over 50"}, "electron_density_of_states_mass_mₑ": 11, "effective_density_of_conduction_states_at_300_K_per_cm3": 9.6e+20, "conduction_bottom_at": "zone-boundary point k = (0.5, 0, 0)", "distance_to_the_next_conduction_band_eV": 0.0, "hole_mass_mₑ": "over 50", "hole_masses_by_direction_mₑ": {"along b": 36, "at 8° from the normal to the ab plane": "over 50", "at 8° from a": "over 50"}, "hole_density_of_states_mass_mₑ": 22, "effective_density_of_valence_states_at_300_K_per_cm3": 2.6e+21, "valence_top_at": "Γ", "distance_to_the_next_valence_band_eV": 0.0}, "ground_state": {"method": "r²SCAN", "program": "dft", "energy_above_hull_meV_per_atom": 268, "magnetic_order": "none"}, "notes_on_the_results": {"notes": ["Electrons, whose edge lies at the zone-boundary point k = (0.5, 0, 0): 11.9 mₑ at 3° from a, 18.0 along b and 120 at 3° from the normal to the ab plane, with a harmonic mean of 20.3. Their density-of-states mass, with all bands and valleys, is 11.4 mₑ. At the edge's own wavevector, the next band lies 0.02 eV higher. Among the states within 0.1 eV of the edge, that vertical distance falls to zero.", "Holes, whose edge lies at Γ: 35.5 mₑ along b, 59 at 8° from the normal to the ab plane and 120 at 8° from a, with a harmonic mean of 56. Their density-of-states mass, with all bands and valleys, is 22.2 mₑ. At the edge's own wavevector, the next band lies 0.06 eV lower. Among the states within 0.1 eV of the edge, that vertical distance falls to zero.", "The interpolation failed our checks on a uniform k-mesh of 72 points, so these masses are from one of 200, with any finer points near the band edges."], "on_the_method": {"known_error": "We have no test on bands as narrow as its electrons' and holes', whose masses depend strongly on the functional, and whose real carriers often hop as small polarons."}}, "run_times": {"this_property": ["r²SCAN single point with band energies, 11 runs (44 atoms, 18 k-points): from 7 s (bands at 1 k-point) to 2.2 min (bands at 320 k-points) on 16 vCPUs, summing to 14 min.", "BoltzTraP2, band interpolation and Boltzmann transport, 2 runs (44 atoms, 20 bands): 7 s (98 irreducible k-points) and 9 s (360 irreducible k-points) on 4 vCPUs (AMD EPYC).", "Together these used 3.7 vCPU-hours."]}}